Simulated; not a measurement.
{"formula": "MoSe2", "space_group": "P6_3/mmc", "property": "the elastic constants, and the bulk, shear and Young's moduli", "method": {"name": "small strains, starting from the crystal as relaxed in BEEF-vdW", "program": "VASP 6.6.1", "run_in": "BEEF-vdW", "as_run": ["VASP strained the relaxed crystal, in BEEF-vdW."], "by_quantity": ["bulk modulus: BEEF-vdW, Hill's mean"], "in_general": "The cell is strained slightly along each independent direction, its atoms are relaxed, and the elastic constants are read from the stresses, in the ground state's own method and magnetic order. The moduli are Hill's means for a dense polycrystal at 0 K. They say how a perfect crystal gives at first, and nothing of when it yields or breaks. Our DFT code, VASP or ABINIT gives the forces and stresses, and our own scripts fit the constants to them. Outside our DFT code they also relax the atoms, and they correct VASP's stress for its cutoff."}, "notes": ["VASP strained the relaxed crystal, in BEEF-vdW."], "caution": "Some of these results are doubtful; see the notes after them.", "structure": {"cell": {"a": 3.334, "c": 14.021}, "sites": [["Mo", "2c", "1/3", "2/3", 0.25], ["Se", "4f", "1/3", "2/3", 0.6305]], "relaxed_in": "BEEF-vdW", "starting_structure": "a calculated one from the Materials Project"}, "values": {"bulk_modulus_in_GPa": 29, "shear_modulus_in_GPa": 20, "Young's_modulus_in_GPa": 49}, "notes_on_the_results": {"notes": ["Elastic constants in GPa (atoms relaxed under strains of about 1%, x along a and y in the plane of a and b): C₁₁ = 152, C₁₂ = 35.3, C₁₃ = 3.1, C₃₃ = 14.3, C₄₄ = 4.6.", "A polycrystal, by Hill's mean: bulk modulus 28.8 GPa, shear modulus 20.3 GPa, Young's modulus 49.4 GPa, Poisson's ratio 0.21. The crystal is so anisotropic that the mean is only a rough guide, since Reuss's and Voigt's bounds put the bulk modulus between 13.1 and 44.6 GPa and the shear modulus between 8.7 and 31.9 GPa."]}, "run_times": {"this_calculation": ["The learned potential PET-OMat, finite-difference Hessian to precondition DFT's relaxation, 5 runs (6 atoms): 9 to 10 s each on 4 vCPUs (AMD EPYC), summing to 46 s.", "VASP, BEEF-vdW relaxation in a fixed cell for the elastic constants, 5 runs (6 atoms, 162 k-points): from 30 s (1 step) to 2.1 min (3 steps) on 16 vCPUs, summing to 6.8 min.", "Together these used 1.9 vCPU-hours."]}}